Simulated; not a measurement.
{"formula": "AuS2O6F2", "space_group": "P-1", "property": "altermagnetism and spin splitting", "method": {"name": "r²SCAN+rVV10", "program": "dft", "known_error": "Its classing of a given order agreed with a second analysis for all 137 antiferromagnets in our tests, so it is as sure as the calculated order and structure."}, "notes": ["These values belong to the calculated collinear order, which may well not be the real one, and another order would have others.", "The values leave out spin–orbit coupling.", "The remaining notes are on the crystal's structure and ground state.", "Without a U, the gap in r²SCAN+rVV10 of a compound with moments on an open d shell can be several times too narrow.", "r²SCAN+rVV10 can choose the wrong magnetic order, or give one to a crystal that really has none."], "caution": "The crystal's structure or ground state is in some doubt; see the notes after the results.", "values": {"is_altermagnet": false, "largest_spin_moment_within_a_sphere_μB": 0.55}, "structure": {"cell": {"a": 4.863, "b": 5.053, "c": 6.986, "alpha": 91.05, "beta": 96.29, "gamma": 114}, "sites": [["Au", "1a", 0, 0, 0], ["S", "2i", 0.3306, 0.6906, 0.7497], ["O", "2i", 0.0537, 0.6778, 0.8229], ["O", "2i", 0.3677, 0.4255, 0.7577], ["O", "2i", 0.4033, 0.0407, 0.1828], ["F", "2i", 0.2728, 0.7379, 0.5319]], "relaxed_in": "r²SCAN+rVV10", "starting_structure": "a calculated one from the Alexandria database"}, "ground_state": {"method": "r²SCAN+rVV10", "program": "dft", "energy_above_hull_meV_per_atom": 34, "magnetic_order": "antiferromagnetic"}, "notes_on_the_results": {"notes": ["In the calculated order, spins are opposed in all of the Au–Au pairs at 4.86 Å and in all at 5.05 Å. The real crystal's pattern can be another.", "It isn't an altermagnet, since a translation takes one spin's atoms to the other's, which makes the two spins' bands the same at every k-point. None of the orders that were searched is one.", "The remaining notes are on the crystal's structure and ground state.", "The crystal's relaxation began in space group P-3 with 11 atoms in the primitive cell, and didn't keep that symmetry.", "Against the structure on which the magnetic orders were first compared, the lowest one's relaxation strains the crystal by up to 9.7% and shifts atoms by up to 0.58 Å."]}}